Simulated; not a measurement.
{"formula": "Ag2Cr2TiS6", "space_group": "P-31m", "property": "phonon spectrum", "method": {"name": "harmonic phonons by finite displacements in r²SCAN", "program": "The DFT code for the forces and phonopy 4.13 for the interpolation, with our own scripts for the force constants and sums", "known_error": "In our tests of r²SCAN on magnetic insulators, mostly with a U, the highest optical frequency at Γ, without any longitudinal shift, was typically 1% from the measured one and at worst 35% (17 crystals), and the entropy, which lacks the spins' part, up to 22% too low (4)."}, "notes": ["The force constants are from frozen waves at 4 distinct wavevectors, on a superlattice that is at least 12 Å across.", "The LO–TO splitting is from Born charges and ε∞ found by perturbation theory with PBEsol+U, on the crystal as relaxed in PBEsol+U, with a U of 2.8 eV on Cr, so the longitudinal modes and the highest frequency are less sure than the rest.", "The optical frequencies at Γ are without the shift of the longitudinal modes.", "The sums over the modes are given whether or not the crystal survives to each temperature, and leave out anharmonicity, thermal expansion and the spins' part.", "An instability between the calculated wavevectors could be missed, as could a weak one to a uniform strain.", "The Debye temperature is that of a Debye spectrum with the same mean frequency, and can lie far from the usual one, which rests on the sound waves.", "The dispersion's lines are in the reciprocal axes of the conventional cell, and run from Γ up to the wave that doubles the primitive cell. A point with * is interpolated, which is least sure for the lowest branches, and can make a real mode imaginary. At ζ = 0 the longitudinal modes have their shift for that direction.", "The remaining notes are on the crystal's structure and ground state.", "r²SCAN can choose the wrong magnetic order, or give one to a crystal that really has none."], "caution": "The crystal's structure or ground state is in some doubt; see the notes after the results.", "values": {"has_imaginary_modes": false, "highest_frequency_cm-1": 374, "optical_frequencies_at_gamma_cm-1": [49, 49, 50, 50, 80, 111, 131, 132, 132, 165, 200, 200, 240, 240, 248, 248, 254, 277, 277, 285, 288, 288, 290, 295, 295, 296, 296, 296, 346, 347], "highest_longitudinal_frequency_at_gamma_cm-1": 364, "frequencies_at_zone_boundary_cm-1": {"M": [14, 32, 36, 50, 70, 75, 100, 104, 104, 134, 146, 146, 148, 162, 170, 235, 239, 242, 243, 260, 260, 271, 274, 286, 288, 296, 303, 305, 309, 330, 330, 341, 357], "A": [20, 20, 33, 33, 38, 38, 83, 99, 101, 133, 139, 139, 170, 200, 200, 237, 237, 239, 239, 262, 266, 266, 276, 276, 285, 286, 295, 302, 302, 321, 321, 340, 374], "L": [28, 34, 39, 52, 72, 86, 90, 103, 116, 128, 136, 140, 152, 167, 169, 238, 240, 243, 244, 258, 268, 272, 273, 280, 283, 288, 305, 315, 319, 326, 326, 329, 345]}, "dispersion_cm-1": {"(ζ, 0, 0)": {"ζ = 0": [0, 0, 0, 49, 49, 50, 56, 80, 111, 131, 132, 162, 165, 200, 200, 240, 240, 248, 248, 254, 277, 285, 289, 289, 290, 292, 295, 295, 296, 296, 337, 346, 347], "ζ = 1/4*": [25, 31, 41, 43, 48, 78, 81, 98, 109, 121, 130, 153, 159, 181, 183, 235, 237, 244, 247, 263, 275, 276, 278, 284, 289, 293, 297, 302, 313, 317, 333, 339, 351], "ζ = 1/2": [14, 32, 36, 50, 70, 75, 100, 104, 104, 134, 146, 146, 148, 162, 170, 235, 239, 242, 243, 260, 260, 271, 274, 286, 288, 296, 303, 305, 309, 330, 330, 341, 357]}, "(ζ, ζ, 0)": {"ζ = 0": [0, 0, 0, 49, 49, 50, 56, 80, 111, 131, 132, 162, 165, 200, 200, 240, 240, 248, 248, 254, 277, 285, 289, 289, 290, 292, 295, 295, 296, 296, 337, 346, 347], "ζ = 1/3*": [27, 27, 34, 46, 80, 80, 114, 114, 125, 126, 126, 126, 159, 159, 179, 226, 237, 237, 241, 262, 262, 274, 280, 287, 287, 293, 293, 300, 300, 325, 347, 352, 352], "ζ = 1/2": [14, 32, 36, 50, 70, 75, 100, 104, 104, 134, 146, 146, 148, 162, 170, 235, 239, 242, 243, 260, 260, 271, 274, 286, 288, 296, 303, 305, 309, 330, 330, 341, 357]}, "(0, 0, ζ)": {"ζ = 0": [0, 0, 0, 49, 49, 50, 50, 80, 124, 132, 132, 135, 165, 200, 200, 240, 240, 248, 248, 260, 277, 277, 285, 289, 289, 290, 295, 295, 296, 296, 296, 346, 365], "ζ = 1/4*": [14, 14, 40, 40, 46, 46, 58, 82, 120, 134, 135, 135, 168, 200, 200, 238, 238, 244, 244, 261, 273, 273, 277, 277, 285, 288, 295, 298, 298, 313, 313, 342, 370], "ζ = 1/2": [20, 20, 33, 33, 38, 38, 83, 99, 101, 133, 139, 139, 170, 200, 200, 237, 237, 239, 239, 262, 266, 266, 276, 276, 285, 286, 295, 302, 302, 321, 321, 340, 374]}}, "density_of_states": {"bin_width_cm-1": 20, "percent_of_modes": [1, 8, 5, 4, 4, 5, 7, 5, 5, 2, 0, 7, 6, 11, 12, 9, 4, 5, 0]}, "mean_frequency_cm-1": 202, "mean_frequency_by_element_cm-1": {"Ag": 59, "Cr": 217, "Ti": 171, "S": 249}, "debye_temperature_of_the_mean_frequency_K": 387, "widest_gap_cm-1": 25, "branch_groups": [{"branches": 15, "range_cm-1": [0, 200], "kinetic_energy_percent": {"Ag": 40, "S": 26, "Cr": 20, "Ti": 14}}, {"branches": 18, "range_cm-1": [225, 374], "kinetic_energy_percent": {"S": 78, "Cr": 17}}], "zero_point_energy_meV_per_atom": 37.5, "vibrational_free_energy_meV_per_atom": {"50 K": 37, "100 K": 32, "200 K": 14, "298 K": -14, "600 K": -143, "1000 K": -372}, "vibrational_entropy_J_per_K_mol_atoms": {"50 K": 4.8, "100 K": 11.5, "200 K": 23.3, "298 K": 32.0, "600 K": 48.6, "1000 K": 61.1}, "isochoric_heat_capacity_J_per_K_mol_atoms": {"50 K": 6.5, "100 K": 13.3, "200 K": 20.4, "298 K": 22.7, "600 K": 24.3, "1000 K": 24.7}, "isochoric_specific_heat_at_298_K_J_per_g_K": 0.446, "mean_on_site_force_constant_N_per_m": {"Ag": 30, "Cr": 167, "Ti": 107, "S": 128}, "rms_displacement_along_one_axis_at_298_K_Å": {"Ag": 0.204, "Cr": 0.089, "Ti": 0.145, "S": 0.099}, "rms_displacement_along_one_axis_at_0_K_Å": {"Ag": 0.059, "Cr": 0.044, "Ti": 0.055, "S": 0.051}, "rms_displacement_by_axis_at_298_K_Å": {"Ag": {"c": 0.111, "perpendicular to c": 0.237}, "Cr": {"c": 0.099, "perpendicular to c": 0.084}, "Ti": {"c": 0.119, "perpendicular to c": 0.156}, "S": {"c": 0.112, "perpendicular to c": 0.092}}}, "structure": {"cell": {"a": 6.037, "c": 6.423}, "sites": [["Ag", "2c", "1/3", "2/3", 0], ["Cr", "2d", "1/3", "2/3", 0.5], ["Ti", "1b", 0, 0, 0.5], ["S", "6k", 0.3338, 0, 0.2886]], "relaxed_in": "r²SCAN", "starting_structure": "a calculated one from the Alexandria database"}, "ground_state": {"method": "r²SCAN", "program": "dft", "energy_above_hull_meV_per_atom": 24, "magnetic_order": "antiferromagnetic"}, "notes_on_the_results": {"notes": ["The zone's boundary is listed only where a wave doubles the cell. The softest mode there has 76% of its kinetic energy on Ag and 18% on Ti, and moves the atoms mostly perpendicular to c.", "The forces are those of its calculated antiferromagnetic order at 0 K.", "The remaining notes are on the crystal's structure and ground state.", "The crystal's relaxation began in space group C2/m with 11 atoms in the primitive cell, and ended within 0.03 Å of the higher symmetry of space group P-31m.", "Without a U, the gap in r²SCAN of a compound with moments on an open d shell can be several times too narrow."]}, "run_times": {"this_property": ["r²SCAN single point, 36 runs (spin-polarised): from 52 s (22 atoms, 144 k-points) to 7.5 min (44 atoms, 72 k-points) on 16 vCPUs, summing to 1.7 h.", "PBEsol+U single point (22 atoms, 24 k-points, spin-polarised): 27 s on 4 vCPUs (Intel Xeon).", "PBEsol+U single point (22 atoms, 128 k-points, spin-polarised): 16 s on 16 vCPUs (AMD EPYC).", "PBEsol+U relaxation, 2 runs (22 atoms, spin-polarised): 22 s (120 k-points, 2 steps) and 25 s (50 k-points, 6 steps) on 16 vCPUs.", "PBEsol+U single point with band energies, 2 runs (22 atoms, 120 k-points, spin-polarised): 17 s (bands at 12 k-points) and 66 s (bands at 104 k-points) on 16 vCPUs.", "PBEsol+U DFPT permittivity and Born charges with their ground state (22 atoms, 120 k-points, further k-points of its own for the field's response, spin-polarised): 14 min on 16 vCPUs (AMD EPYC).", "phonopy, phonon spectrum and thermal properties from given force constants (11 atoms): 8 s on 4 vCPUs (Intel Xeon).", "phonopy, phonon density of states from given force constants (11 atoms): 4 s on 4 vCPUs (Intel Xeon).", "phonopy, phonon dispersion from given force constants (11 atoms): 1 s on 4 vCPUs (Intel Xeon).", "Together these used 32 vCPU-hours."]}}